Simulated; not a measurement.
{"formula": "VRu", "space_group": "Pm-3m", "property": "Bader charges", "method": {"name": "r²SCAN, with Bader's analysis of the density", "program": "our DFT code", "known_error": "In our tests on over 100 crystals, our DFT code's and VASP's mean charges of an element differed by 0.01 e in the median, and by about 0.3 e at most, in perchlorates, where our DFT code's match a calculation with all the electrons."}, "notes": ["A Bader charge is not an oxidation state: in a salt it's usually smaller, and in an alloy it also counts how the atoms share the space.", "Our own script averages the atoms' charges, and gives any maximum of the density on a bond between two like atoms of a non-metal or metalloid to those atoms.", "Electrons between the atoms, as in an electride, count as an atom's unless the density has a maximum there.", "The remaining notes are on the crystal's structure and ground state.", "A real form can lie above another if it is made at high pressure or temperature. DFT can also misrank two forms, as r²SCAN puts rutile above anatase, and hcp Co above bcc.", "r²SCAN can give a metal moments that are too large, or that the real one lacks, and can choose the wrong order."], "values": {"mean_charges_e": {"V": 1.12, "Ru": -1.12}, "mean_basin_volumes_Å3": {"V": 9.3, "Ru": 17.6}}, "structure": {"cell": {"a": 2.996}, "sites": [["V", "1a", 0, 0, 0], ["Ru", "1b", 0.5, 0.5, 0.5]], "relaxed_in": "r²SCAN", "starting_structure": "a measured one from the Crystallography Open Database"}, "ground_state": {"method": "r²SCAN", "program": "our DFT code", "energy_above_hull_meV_per_atom": 17, "magnetic_order": "ferromagnetic"}, "notes_on_the_results": {"notes": ["The remaining notes are on the crystal's structure and ground state.", "The crystal's relaxation began in space group P4/mmm with 2 atoms in the primitive cell, and ended within 0.03 Å of the higher symmetry of space group Pm-3m.", "Another structure of this formula, one from OQMD in space group Pmma, lies 6 meV per atom below the crystal."]}, "run_times": {"this_property": ["Our DFT code, r²SCAN single point with Bader charges (2 atoms, 7,680 k-points, spin-polarised): 26 s on 4 vCPUs (AMD EPYC)."]}}